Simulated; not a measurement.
{"formula": "Ba4Sb2O", "space_group": "I4/mmm", "property": "surface energy and band edges", "of": {"face": "(1 0 1)", "termination": "half a plane of BaO, with Ba at 0.86 Å beneath it as cut"}, "method": {"name": "r²SCAN+rVV10 on a slab, with HSE06 for the band edges that are marked so", "program": "dft", "known_error": "In our tests on ten faces, ionisation energies were on average 0.4 eV off in HSE06 and 0.8 in r²SCAN, and up to 1.1 and 1.7 too low (MgO), and seven faces' affinities 0.3 and 0.4 eV off on average, and up to 0.9 and 1.2; the surface energy is untested."}, "notes": ["The band edges are the crystal's own, and leave out the face's states in the gap.", "The cut leaves half of one plane on each side, and a face that ends in a whole plane can have very different values.", "The cut breaks 12.1 Ba–Sb (3.63 to 3.76 Å) and 4.0 Ba–O (2.62 to 3.11 Å) bonds per nm², for the two new faces together.", "The slab is bare and stoichiometric. A learned potential (PET-OMat) chose its cut and starting positions, from which r²SCAN+rVV10 relaxed it, with its middle held. A reconstruction may have been missed.", "The remaining notes are on the crystal's structure and ground state.", "Without spin–orbit coupling, a narrow gap in r²SCAN+rVV10 of a compound of Sb, Te, Hg or Tl can be too wide as well as too narrow.", "With spin–orbit coupling a gap in r²SCAN+rVV10 is usually too narrow, so it needn't be nearer the real one than the gap without."], "values": {"surface_energy_J_per_m2": 0.63, "ionisation_energy_eV": 2.38, "electron_affinity_eV": 1.48, "ionisation_energy_hse06_eV": 2.47, "electron_affinity_hse06_eV": 1.31, "gap_at_face_eV": 0.8, "filled_surface_states_above_valence_top_eV": 0.11, "tensile_surface_stress_averaged_over_directions_N_per_m": 0.2, "outer_atoms_move_out_from_slab_middle_A": {"Ba": 0.03, "O": -0.22}}, "structure": {"cell": {"a": 5.247, "c": 18.236}, "sites": [["Ba", "4c", 0, 0.5, 0], ["Ba", "4e", 0, 0, 0.1704], ["Sb", "4e", 0, 0, 0.3623], ["O", "2a", 0, 0, 0]], "relaxed_in": "r²SCAN+rVV10", "starting_structure": "a calculated one from the Materials Project", "slab": {"atoms": 56, "thickness_A": 20.2, "surface_cell": {"a": 5.25, "b": 18.98, "gamma": 90.0}}}, "ground_state": {"method": "r²SCAN+rVV10", "program": "dft", "energy_above_hull_meV_per_atom": 0, "magnetic_order": "none"}, "notes_on_the_results": {"notes": ["The values leave out spin–orbit coupling, which takes the crystal's gap from 0.91 to 0.72 eV, and can move both band edges.", "Another cut of this face gives 0.62 J/m², as the mean of its two sides."]}, "run_times": {"this_property": ["The learned potential PET-OMat, first guess at the structure, which DFT may not use (7 atoms): 9 s on 4 vCPUs (AMD EPYC).", "The learned potential PET-OMat, screening and relaxations of candidate slabs, 3 runs (at most 128 atoms): from 47 s (1 face) to 3.1 min (14 faces) on 16 vCPUs (Intel Xeon), summing to 4.8 min.", "r²SCAN+rVV10 relaxation in a fixed cell, 10 runs (cell with vacuum): from 13 s (14 atoms, 25 k-points, 5 steps) to 2.8 min (84 atoms, 6 k-points, 6 steps) on 16 vCPUs (AMD EPYC), summing to 13 min.", "r²SCAN+rVV10 single point, 6 runs: from 16 s (14 atoms, 16 k-points, cell with vacuum) to 43 s (21 atoms, 8 k-points, cell with vacuum) on 4 vCPUs (AMD EPYC), summing to 2.7 min.", "r²SCAN+rVV10 single point, 13 runs: from 9 s (14 atoms, 81 k-points) to 2.0 min (84 atoms, 9 k-points, cell with vacuum) on 16 vCPUs (AMD EPYC), summing to 11 min.", "r²SCAN+rVV10 single point with band energies, 5 runs (cell with vacuum): from 27 s (21 atoms, 36 k-points, bands at 17 k-points) to 3.2 min (84 atoms, 9 k-points, bands at 14 k-points) on 16 vCPUs (AMD EPYC), summing to 9.0 min.", "r²SCAN+rVV10 single point with band energies, 2 runs (7 atoms, bands at 1 k-point): 10 s (75 k-points) and 10 s (72 k-points) on 4 vCPUs (AMD EPYC).", "HSE06 single point with band energies (7 atoms, 75 k-points, bands at 3 k-points): 22 s on 16 vCPUs (AMD EPYC).", "HSE06 single point, 2 runs (cell with vacuum): 2.4 min (14 atoms, 16 k-points) and 8.9 min (21 atoms, 8 k-points) on 16 vCPUs (AMD EPYC).", "HSE06 single point, 2 runs (4 k-points, cell with vacuum): 24 min (42 atoms) and 3.7 h (56 atoms) on 32 vCPUs (AMD EPYC).", "Together these used 144 vCPU-hours.", "These runs were for 5 cuts of its faces together."]}}